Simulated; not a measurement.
{"formula": "K2CuIn3Se6", "space_group": "C2/c", "property": "an insulator's quasiparticle gap, with spin–orbit coupling", "method": {"name": "G₀W₀ with spin–orbit coupling, starting from the crystal as relaxed in r²SCAN+rVV10", "program": "dft", "run_in": "G₀W₀ with spin–orbit coupling", "as_run": ["G₀W₀ from r²SCAN, by the DFT code, on the structure that r²SCAN+rVV10 relaxed in the DFT code, with the screening's full dependence on frequency and without phonons. Each band edge is then moved as spin–orbit coupling moves it in r²SCAN."], "by_quantity": ["band gap, least direct gap: G₀W₀ from r²SCAN, plus r²SCAN's shift by spin–orbit coupling"], "in_general": "One step of many-body perturbation theory corrects the band edges, usually r²SCAN's. With elements beyond Ni, each then moves as spin–orbit coupling moves it in r²SCAN. Excitons and phonons are left out. On 23 heavy-atom crystals it missed measured gaps by 0.2 eV on average and 0.9 at worst, mostly too wide. Beyond those, CsF's was 0.8 too narrow. Those tests extrapolated the basis, where this calculation takes the DFT code's correction for it, and their errors needn't hold where compact d or f levels form a band edge. The DFT code calculates the quasiparticle levels, and r²SCAN's with and without the coupling. Our own scripts extrapolate the first in k-points, apply the DFT code's correction for the incomplete basis, interpolate them onto the crystal's denser bands, and add the coupling's effect.", "caveats": ["No parameter was fitted to measurement, but r²SCAN is G₀W₀'s usual start here because it came nearest to measured gaps in tests, which may have included this crystal."]}, "notes": ["G₀W₀ from r²SCAN, by the DFT code, on the structure that r²SCAN+rVV10 relaxed in the DFT code, with the screening's full dependence on frequency and without phonons. Each band edge is then moved as spin–orbit coupling moves it in r²SCAN."], "caution": "Some of these results are doubtful; see the notes after them.", "structure": {"cell": {"a": 11.464, "b": 11.473, "c": 21.231, "beta": 97.87}, "sites": [["K", "8f", 0.0696, 0.1747, 0.0838], ["K", "8f", 0.1538, 0.451, 0.4162], ["Cu", "8f", 0.25, 0.1869, 0.75], ["In", "4e", 0, 0.0613, 0.25], ["In", "4e", 0, 0.5647, 0.25], ["In", "8f", 0.0346, 0.1869, 0.8859], ["In", "8f", 0.2154, 0.437, 0.6138], ["Se", "8f", 0.061, 0.3217, 0.5381], ["Se", "8f", 0.1037, 0.4218, 0.1794], ["Se", "8f", 0.1247, 0.0595, 0.68], ["Se", "8f", 0.1395, 0.2042, 0.3206], ["Se", "8f", 0.1602, 0.3145, 0.82], ["Se", "8f", 0.1686, 0.0521, 0.962]], "relaxed_in": "r²SCAN+rVV10", "starting_structure": "a measured one from the Crystallography Open Database"}, "values": {"band_gap_by_G₀W₀_plus_r²SCAN's_shift_by_spin–orbit_coupling_in_eV": 2.06, "least_direct_gap_by_G₀W₀_plus_r²SCAN's_shift_by_spin–orbit_coupling_in_eV": 2.06, "excess_of_the_least_direct_gap_over_the_band_gap_by_G₀W₀_plus_r²SCAN's_shift_by_spin–orbit_coupling_in_eV": 0}, "notes_on_the_results": {"notes": ["Band gap in G₀W₀, with spin–orbit coupling: 2.06 eV, direct, at Γ. Other k-points, in another valley or along a flat band, lie so near an edge in energy that whether the gap is direct is too close to tell. Without the coupling the band gap is 2.09 eV. The steps and the error that follow are of that gap.", "In r²SCAN without rVV10, G₀W₀'s two edge states lie 1.14 eV apart. With bare exact exchange in place of r²SCAN's exchange and correlation they would lie 9.5 eV apart, so screening takes back 7.4 eV. The quasiparticles' weights Z are 0.70 at the top and 0.78 at the bottom.", "Convergence: 4 k-points, with the screening and the empty bands cut off at 100 eV, give an unconverged 1.64 eV between the final edge states. Extrapolating the mesh, from 2 and 4 points, changes that by +0.11 eV. The DFT code's own correction for the incomplete basis, taken from two further runs on that finer mesh, one without it and one with it and with the program's own choice of bands and screening cutoff, changes those states' separation by +0.35 eV. The numerical error is about ±0.27 eV, mostly from the basis. That error's share from the basis isn't measured for this crystal, but is taken as 40% of the correction, and at least 0.25 eV.", "The compact d levels of Cu converge very slowly with the basis in GW, so where they form a band edge, the gap rests on the DFT code's correction for that basis, and may be off by a few tenths of an eV."], "on_the_method": {"caveats": ["The compact d levels of Cu converge very slowly with the basis in GW, so where they form a band edge, the gap rests on the DFT code's correction for that basis, and may be off by a few tenths of an eV.", "The numerical error is about ±0.27 eV, mostly from the basis. That error's share from the basis isn't measured for this crystal, but is taken as 40% of the correction, and at least 0.25 eV."], "uncertainty_of_the_calculation": {"band gap": "0.27 eV"}}}, "run_times": {"this_calculation": ["G₀W₀@r²SCAN quasiparticle energies with their ground state, 2 runs (48 atoms, 3,484 bands, 100 eV screening cutoff): 59 s (2 k-points) and 3.5 min (4 k-points) on 60 vCPUs (AMD EPYC).", "G₀W₀@r²SCAN quasiparticle energies without the basis correction, with their ground state (48 atoms, 4 k-points, 3,484 bands, 100 eV screening cutoff): 93 s on 60 vCPUs (Intel Xeon).", "G₀W₀@r²SCAN quasiparticle energies with the basis correction, with their ground state (48 atoms, 4 k-points, 2,030 bands, 101 eV screening cutoff): 4.0 min on 60 vCPUs (Intel Xeon).", "r²SCAN single point, 2 runs (48 atoms): 13 s (9 k-points) and 43 s (32 k-points) on 16 vCPUs (AMD EPYC).", "r²SCAN single point with band energies, 2 runs (48 atoms, 9 k-points): 25 s (bands at 5 k-points) and 48 s (bands at 40 k-points) on 16 vCPUs (AMD EPYC).", "r²SCAN+SOC single point with band energies (48 atoms, 9 k-points, with a search for the band edges over many further k-points): 2.2 min on 16 vCPUs (Intel Xeon).", "Together these used 11 vCPU-hours."]}}